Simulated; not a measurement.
{"property": "formation energy and charge levels of a defect in a 2D semiconductor or insulator", "host": "monolayer WSe₂ (2H)", "formula": "WSe2", "defect": "an adatom of Ge", "symbol": "Ge_ad", "series": ["Adatoms on monolayer WSe₂, with what is put in changing", "Monolayers with Ge as an adatom, with the host changing"], "method": "Plane-wave PAW DFT in our DFT code, on a free-standing monolayer that repeats only in its plane, with no symmetry and no vibrations. r²SCAN+rVV10 made 87 rough relaxations in a cell of 48 sites at one k-point, from different sites, remade bonds, random moves and net spins, and from the lowest neutral shapes among 120 relaxations in the learned potential PET-MAD and in another. r²SCAN+rVV10 relaxed the lowest few at each charge in the main cell of 108 sites at Γ, and HSE06, which has no dispersion here, relaxed the lowest few of those, and each charge's shape at the next. r²SCAN+rVV10 also tried HSE06's lowest. rev-vdW-DF2 relaxed only r²SCAN+rVV10's lowest, or failing that HSE06's. Each of these three functionals has its own lattice, which is held. Forces were brought under 0.025 eV/Å. The charges from −2 to +2 were tried. The screened hybrid is a single point on HSE06's structure. It is r²SCAN with a share of exact exchange that follows the sheet's calculated screening, from 6% at short range to 100% at long range. Spin–orbit coupling is only in the values that name it, which are single points with any moment along the normal. Each listed charge's lowest state in the main cell was tested by our DFT code's search for lower electronic states. A charged cell is corrected to a lone defect by our own form of the dielectric-slab correction (after Komsa and others, Phys. Rev. X 4, 031044), with r²SCAN+rVV10's static polarisabilities and the far atoms' potentials. The large cell has 243 sites.", "lab_check_and_known_error": "This kind missed its lab check for levels, sites and ionisation energies, and passed it for the type of doping. The levels were measured by tunnelling in Mo and W dichalcogenides on substrates, while these sheets are free, and are themselves uncertain by 0.1 to 0.35 eV. With spin–orbit shifts added, HSE06's one-electron levels missed 21 measured depths by 0.30 eV on average (14% of the gap, against a mark of 10%), mostly by being shallower, and ordered 87% of clearly different pairs rightly. Its charge transition levels missed 12 by 0.29 eV (15%), the screened hybrid's by 0.27 (14%), and both ordered only 55% rightly. HSE06 had the measured type of doping in 24 of 26 cases, and the site, shape or spin in 10 of 14, some of them measured on thicker crystals, and two hosts' ionisation energies missed by 3% on average. Before doubtful measurements were set aside those were 25 of 29, 10 of 15 and, for three hosts, 6%. No formation energy was checked against a measurement. In r²SCAN+rVV10, and mostly in Mo and W dichalcogenides, a cell about twice as large moved formation energies and levels by 0.02 eV on average (under 1% of the mean energy or gap), though a shallow carrier's can move by 0.2. In that functional VASP repeated 49 formation energies to 0.02 eV on average (0.7% of their mean size), and 99 levels to under 0.01 eV (0.3% of the gap). In 59 cases from across this kind, a search with three times the starts found an HSE06 state that was over 0.1 eV lower (4% of a typical gap) at 10 of 195 charges, by up to 0.85 eV, though at none in a Mo or W dichalcogenide.", "definitions": "A defect counts as named while its guests stay near their sites and no other atom leaves its own by most of a bond. Other defects of the same atoms, such as swaps, weren't searched in full. Charge transition levels are thermodynamic, between the lowest shapes and spins found at each charge, and include the weakly screened energy of charging a sheet in vacuum. Of the band gaps, only the screened hybrid's and G₀W₀'s have that energy too, so a level just beyond another method's edge (a negative depth) can be inside a free sheet's gap. The screened hybrid's depths can be a few tenths of an eV too large, as its gap is mostly wider than G₀W₀'s and lacks spin–orbit coupling. A substrate or a dielectric would narrow the gap, and make donors and acceptors shallower. A carrier spreads over the cell if its mean weight on the outer half of the atoms is over 60% of that on all. A charge that is only such a carrier isn't counted, and a method that doesn't hold a charge has no value for its levels. A defect that is positive at mid-gap acts as a donor, and one that is negative as an acceptor, while a neutral one may still be a deep trap. There two charges are given where a level lies within 0.1 eV, and a neutral defect's spread carrier counts as given up. The screening length is 2π times the in-plane polarisability. One-electron levels are Kohn–Sham eigenvalues above that method's valence band, aligned by the far atoms with no charge correction. They're among the ten bands on either side of the last filled one, less those that spread over the cell. Without spin or spin–orbit coupling each holds two electrons. HSE06's solid reservoirs have r²SCAN+rVV10's cells, which are scaled to its own minimum unless they hold layers, chains or molecules. In a limit that is rich in one of the host's elements, the monolayer sets the other's, and no further compound is considered. A method in which the monolayer is unstable against its elements has no such limits. Heights count from the bent sheet, and nearest atoms are in Å from the defect's middle, with z along the normal. Moments are Hirshfeld's. A small v is a vacancy.", "notes": ["In r²SCAN+rVV10 the level to the charge -2 lies well inside the conduction band, and isn't listed."], "host_values": {"lattice_constants_Å": {"HSE06": [3.287], "r²SCAN+rVV10": [3.299], "rev-vdW-DF2": [3.304]}, "bonds_in_HSE06_Å": {"W–Se": [2.52]}, "band_gap_eV": {"HSE06": 2.08, "screened hybrid": 2.58, "r²SCAN+rVV10": 1.7, "rev-vdW-DF2": 1.6, "r²SCAN+rVV10 with spin–orbit coupling": 1.41, "G₀W₀ from r²SCAN, on HSE06's structure": 2.35}, "valence_band_from_the_vacuum_eV": {"HSE06": -5.47, "screened hybrid": -5.77, "r²SCAN+rVV10": -5.34, "rev-vdW-DF2": -5.31, "r²SCAN+rVV10 with spin–orbit coupling": -5.09}, "static_screening_length_in_r²SCAN+rVV10_Å": 44.1, "formation_energy_eV_per_formula_unit": {"HSE06": -1.94, "r²SCAN+rVV10": -1.62, "rev-vdW-DF2": -1.48}}, "formation_energy_when_neutral_eV": {"from diamond-structure Ge": {"HSE06": 2.98, "r²SCAN+rVV10": 2.96, "rev-vdW-DF2": 2.74, "r²SCAN+rVV10 in the large cell": 2.96}}, "energy_released_as_the_free_neutral_atom_joins_the_sheet_eV": {"HSE06": 0.74, "r²SCAN+rVV10": 1.1, "rev-vdW-DF2": 1.09, "r²SCAN+rVV10 in the large cell": 1.1}, "charge_with_the_Fermi_level_at_mid_gap": {"HSE06": "0", "screened hybrid": "0", "r²SCAN+rVV10": "0", "rev-vdW-DF2": "0"}, "charges_stable_within_the_gap": {"HSE06": [1, 0], "screened hybrid": [2, 1, 0]}, "charge_transition_levels": [{"transition": "(+2/+1)", "from_the_vacuum_eV": {"HSE06": -5.54, "screened hybrid": -5.59, "r²SCAN+rVV10": -5.57, "rev-vdW-DF2": -5.58, "r²SCAN+rVV10 with spin–orbit coupling": -5.55, "r²SCAN+rVV10 in the large cell": -5.57}, "above_the_valence_band_eV": {"HSE06": -0.07, "screened hybrid": 0.18, "r²SCAN+rVV10": -0.23, "rev-vdW-DF2": -0.27, "r²SCAN+rVV10 with spin–orbit coupling": -0.46, "r²SCAN+rVV10 in the large cell": -0.22}, "below_the_conduction_band_eV": {"HSE06": 2.14, "screened hybrid": 2.4, "r²SCAN+rVV10": 1.93, "rev-vdW-DF2": 1.87, "r²SCAN+rVV10 with spin–orbit coupling": 1.88, "r²SCAN+rVV10 in the large cell": 1.93}}, {"transition": "(+1/0)", "from_the_vacuum_eV": {"HSE06": -4.84, "screened hybrid": -4.92, "r²SCAN+rVV10": -4.92, "rev-vdW-DF2": -4.91, "r²SCAN+rVV10 with spin–orbit coupling": -4.91, "r²SCAN+rVV10 in the large cell": -4.91}, "above_the_valence_band_eV": {"HSE06": 0.64, "screened hybrid": 0.84, "r²SCAN+rVV10": 0.43, "rev-vdW-DF2": 0.4, "r²SCAN+rVV10 with spin–orbit coupling": 0.18, "r²SCAN+rVV10 in the large cell": 0.43}, "below_the_conduction_band_eV": {"HSE06": 1.44, "screened hybrid": 1.73, "r²SCAN+rVV10": 1.27, "rev-vdW-DF2": 1.2, "r²SCAN+rVV10 with spin–orbit coupling": 1.23, "r²SCAN+rVV10 in the large cell": 1.27}}, {"transition": "(0/-1)", "from_the_vacuum_eV": {"HSE06": -3.1, "screened hybrid": -3.18, "rev-vdW-DF2": -3.49}, "above_the_valence_band_eV": {"HSE06": 2.37, "screened hybrid": 2.59, "rev-vdW-DF2": 1.82}, "below_the_conduction_band_eV": {"HSE06": -0.29, "screened hybrid": -0.01, "rev-vdW-DF2": -0.22}}], "agreement_of_the_methods": "HSE06, r²SCAN+rVV10 and rev-vdW-DF2 agree on the sign of the formation energy from the elements, and span 0.24 eV, or 8% of the largest. HSE06, screened hybrid, r²SCAN+rVV10 and rev-vdW-DF2 agree on its charge at mid-gap. From the vacuum, the 4 functionals' (+2/+1) levels span 0.05 eV, or 2% of HSE06's gap. From the vacuum, the 4 functionals' (+1/0) levels span 0.08 eV, or 4% of HSE06's gap. From the vacuum, the 3 functionals' (0/-1) levels span 0.39 eV, or 19% of HSE06's gap.", "states": [{"charge": 2, "method": "HSE06", "net_spin_μB": 0, "structure": "One Ge lies 1.51 Å beyond the sheet's outer plane of atoms, in line with a site of W along the normal, with 3 Se at 2.53 Å and 1 W at 3.09 Å.", "Bader_charges_e": ["Ge +0.86"], "one_electron_levels_in_the_gap_eV": {"HSE06": ["1.53 (×2): empty, 38% on W, 32% on Se, 30% on Ge", "1.87: empty, 80% on W, 19% on Se", "2.01 (×2): empty, 54% on W, 45% on Se"], "r²SCAN+rVV10 with spin–orbit coupling": ["0.86 (×2): empty", "1.00 (×2): empty", "1.20 (×2): empty", "1.26 (×2): empty"]}, "charge_correction_eV": 3.17, "nearest_atoms": ["Ge 0.00 0.00 3.25", "Se -1.77 -1.02 1.76", "Se 0.00 2.04 1.76", "Se 1.77 -1.02 1.76", "W 0.00 0.00 0.16"]}, {"charge": 1, "method": "HSE06", "net_spin_μB": 1, "structure": "One Ge lies 1.98 Å beyond the sheet's outer plane of atoms, bridging two atoms, with 2 Se at 2.58 Å.", "largest_moments_μB": ["Ge 0.72"], "Bader_charges_e": ["Ge +0.58"], "one_electron_levels_in_the_gap_eV": {"HSE06": ["0.08: up, filled, 44% on Ge, 34% on W, 22% on Se", "1.60: up, empty, 38% on W, 34% on Ge, 28% on Se", "1.90: up, empty, 37% on Ge, 33% on W, 30% on Se", "1.63: down, empty, 36% on Ge, 34% on W, 31% on Se", "1.81: down, empty, 39% on W, 34% on Ge, 28% on Se", "2.05: down, empty, 44% on W, 33% on Se, 23% on Ge"], "r²SCAN+rVV10 with spin–orbit coupling": ["0.97: empty", "1.04: empty", "1.19: empty", "1.29: empty"]}, "charge_correction_eV": 0.83, "nearest_atoms": ["Ge 0.00 0.00 3.66", "Se 0.98 -1.34 1.69", "Se -0.68 1.54 1.69", "Se -2.37 -1.36 1.68", "Se 2.62 1.53 1.69", "W -0.72 -0.40 0.04"]}, {"charge": 0, "method": "HSE06", "net_spin_μB": 2, "structure": "One Ge lies 2.47 Å beyond the sheet's outer plane of atoms, in line with a site of Se along the normal, with 1 Se at 2.50 Å.", "largest_moments_μB": ["Ge 1.49", "Se 0.10", "W 0.08", "W 0.08", "W 0.08"], "Bader_charges_e": ["Ge +0.12"], "one_electron_levels_in_the_gap_eV": {"HSE06": ["0.69 (×2): up, filled, 72% on Ge, 16% on Se, 12% on W"], "r²SCAN+rVV10 with spin–orbit coupling": ["0.37: filled", "0.46: filled"]}, "nearest_atoms": ["Ge 0.00 0.00 4.13", "Se 0.00 0.00 1.63", "Se -1.65 2.85 1.67", "Se 1.65 2.85 1.67", "Se -1.64 -2.85 1.67", "Se -3.29 0.00 1.67", "Se 1.64 -2.85 1.67", "Se 3.29 0.00 1.67"]}, {"charge": -1, "method": "HSE06", "net_spin_μB": 1, "structure": "One Ge lies 2.42 Å beyond the sheet's outer plane of atoms, in line with a site of Se along the normal, with 1 Se at 2.47 Å.", "largest_moments_μB": ["Ge 1.41", "W -0.22", "W -0.22", "W 0.10", "W 0.08", "Se 0.07"], "Bader_charges_e": ["Ge +0.03"], "one_electron_levels_in_the_gap_eV": {"HSE06": ["0.82: up, filled, 71% on Ge, 16% on Se, 13% on W", "0.89: up, filled, 72% on Ge, 16% on Se, 12% on W", "1.77: down, filled, 62% on W, 32% on Se, 6% on Ge"]}, "charge_correction_eV": 0.8, "nearest_atoms": ["Ge 0.00 0.00 4.07", "Se 0.00 0.11 1.61", "Se -1.64 -2.76 1.67", "Se 1.64 -2.76 1.67", "Se -3.30 0.08 1.70", "Se 3.30 0.07 1.70", "Se -1.65 2.93 1.66", "Se 1.65 2.93 1.66"]}], "lowest_neutral_shapes_of_the_search": [{"method": "r²SCAN+rVV10, roughly, in the small cell", "above_the_lowest_eV": 0.0, "net_spin_μB": 2, "structure": "One Ge lies 2.43 Å beyond the sheet's outer plane of atoms, in line with a site of Se along the normal, with 1 Se at 2.47 Å."}, {"method": "r²SCAN+rVV10, roughly, in the small cell", "above_the_lowest_eV": 0.44, "net_spin_μB": 0, "structure": "One Ge lies 1.94 Å beyond the sheet's outer plane of atoms, bridging two atoms, with 2 Se at 2.51 and 2.53 Å."}], "run_times": ["r²SCAN+rVV10 single point in our DFT code (48 atoms): 18 s on 4 vCPUs (AMD EPYC).", "r²SCAN+rVV10 rough relaxations of the search, up to eight in turn, in our DFT code, 16 runs (49 atoms): 89 to 4,351 s each on 4 vCPUs (AMD EPYC, Intel Xeon).", "relaxations with a learned potential, and not DFT (49 atoms): 10 s on one shared H100.", "relaxations with the learned potential PET-MAD, and not DFT (49 atoms): 63 s on 16 vCPUs (Intel Xeon).", "r²SCAN+rVV10 single point in our DFT code, 5 runs (108 to 109 atoms): 36 to 308 s each on 16 vCPUs (AMD EPYC, Intel Xeon).", "r²SCAN+rVV10 relaxation in our DFT code, 7 runs (109 atoms): 80 to 390 s each on 16 vCPUs (AMD EPYC, Intel Xeon).", "HSE06 single point in our DFT code (108 atoms): 14 s on one H200.", "HSE06 relaxation in our DFT code, 7 runs (109 atoms): 13 to 39 s each on one H100.", "HSE06 relaxation in our DFT code, 2 runs (109 atoms): 347 to 422 s each on 16 vCPUs (AMD EPYC).", "HSE06 search for a lower electronic state in our DFT code, 4 runs (109 atoms): 36 to 61 s each on one H100.", "r²SCAN+rVV10 search for a lower electronic state in our DFT code, 3 runs (109 atoms): 202 to 446 s each on 16 vCPUs (AMD EPYC, Intel Xeon).", "screened hybrid single point in our DFT code (108 atoms): 24 s on one H100.", "screened hybrid single point with a search for a lower electronic state in our DFT code, 4 runs (109 atoms): 45 to 138 s each on one H100.", "rev-vdW-DF2 single point in our DFT code (108 atoms): 27 s on 16 vCPUs (AMD EPYC).", "rev-vdW-DF2 relaxation with a search for a lower electronic state in our DFT code, 4 runs (109 atoms): 68 to 490 s each on 16 vCPUs (AMD EPYC, Intel Xeon).", "r²SCAN+rVV10 spin–orbit single point in our DFT code (108 atoms): 14 s on one H100.", "r²SCAN+rVV10 spin–orbit single point with a search for a lower electronic state in our DFT code, 3 runs (109 atoms): 33 to 37 s each on one H100.", "r²SCAN+rVV10 single point in our DFT code (243 atoms): 13 s on one H200.", "r²SCAN+rVV10 relaxation in our DFT code, 3 runs (244 atoms): 24 to 29 s each on one H100."]}